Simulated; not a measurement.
{"formula": "La4Zn2InAl", "space_group": "R-3m", "property": "electric field gradients and quadrupole couplings", "method": {"name": "r²SCAN", "program": "dft", "known_error": "In our tests on 74 crystals, 83 quadrupole couplings of various elements lay typically 10% from the measured ones, and within 25% four times in five, though small ones can be far off."}, "notes": ["The gradients are for atoms at rest. Vzz is the tensor's principal value of largest size. A coupling is the size of eQVzz/h, for the isotope's tabulated quadrupole moment Q (Stone, IAEA, INDC(NDS)-0833, 2021). A site's number counts its element's sites in the structure's order.", "Spin–orbit coupling is left out, which can move the gradients at and beside In. In our tests it moved some heavy elements' by next to nothing, and Bi's in Bi₂Se₃ by over half."], "caution": "Some of these results are doubtful; see the notes after them.", "values": {"sites": {"La1": {"Vzz_1e21_V_per_m2": 0.6, "asymmetry": 0.0, "isotope": "139La", "quadrupole_coupling_size_MHz": 2.99, "highest_NQR_line_MHz": 0.641}, "La2": {"Vzz_1e21_V_per_m2": -1.2, "asymmetry": 0.0, "isotope": "139La", "quadrupole_coupling_size_MHz": 5.97, "highest_NQR_line_MHz": 1.28}, "Zn": {"Vzz_1e21_V_per_m2": -0.11, "asymmetry": 0.0, "isotope": "67Zn", "quadrupole_coupling_size_MHz": 0.313, "highest_NQR_line_MHz": 0.094}, "In": {"Vzz_1e21_V_per_m2": 0.84, "asymmetry": 0.0, "isotope": "115In", "quadrupole_coupling_size_MHz": 15.6, "highest_NQR_line_MHz": 2.6}, "Al": {"Vzz_1e21_V_per_m2": -0.11, "asymmetry": 0.0, "Vzz_axis": "along c (towards a neighbouring La)", "isotope": "27Al", "quadrupole_coupling_size_MHz": 0.374, "highest_NQR_line_MHz": 0.112}}}, "structure": {"cell": {"a": 5.42, "c": 26.626}, "sites": [["La", "6c", 0, 0, 0.1285], ["La", "6c", 0, 0, 0.3783], ["Zn", "6c", 0, 0, 0.2503], ["In", "3a", 0, 0, 0], ["Al", "3b", 0, 0, 0.5]], "relaxed_in": "r²SCAN", "starting_structure": "a calculated one from the Alexandria database"}, "ground_state": {"method": "r²SCAN", "program": "dft", "energy_above_hull_meV_per_atom": 37, "magnetic_order": "none"}, "notes_on_the_results": {"notes": ["By Löwdin's projections, Al's p orbital along the axis of Vzz holds 0.82 electrons, and the two across it 0.80 each on average. These counts move charge from anions to cations, so they compare only between sites with like neighbours, and to about 0.03 electron. In our tests an imbalance of under 0.2 electron followed the gradient poorly.", "At La1, La2, Zn and In, a coarser mesh of k-points may change the gradient by up to a quarter, or by 0.04 × 10²¹ V/m² where it is small."]}, "run_times": {"this_property": ["r²SCAN single point with electric field gradients, 2 runs (8 atoms): 9 s (864 k-points) and 19 s (2,048 k-points) on 16 vCPUs (AMD EPYC).", "r²SCAN single point (8 atoms, 500 k-points): 20 s on 4 vCPUs (AMD EPYC).", "Together these used 8.8 vCPU-minutes."]}}